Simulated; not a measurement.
{"formula": "C21H16FN", "space_group": "P-1", "property": "orbital make-up of the electronic states", "method": {"name": "r²SCAN+rVV10, with Löwdin's projections of the states", "program": "our DFT code", "known_error": "In our tests on 61 crystals, our DFT code and VASP agreed within 0.05 eV on a centre and 1 point on a share nine times in ten, but another choice of orbitals often changes a share by 10 to 60% of itself, and typically moves a centre by 0.1 eV, or by 0.3 for an early metal's d and 0.7 for a metal's p."}, "notes": ["Our DFT code projects the states on free atoms' orbitals, made orthogonal by Löwdin's method, and our own script averages over energy, so counts and shares are approximate.", "A shell's centre is the mean energy of the middle 80% of its filled states, over all its element's atoms, and its marks are the means around their 10% and 90% points. Its count includes its share of the bonds, so a formally empty shell has one too.", "Energies are from the valence-band top, and states are counted down to −12 eV. A shell may have gaps between its marks, so its centre is a mean and needn't be a level. Weight in a distant band can pull a mark far out, and the centre too.", "The shares of the highest filled and the lowest empty state are means over any states that are degenerate with them. Those within 0.3 eV can differ, since a flatter band nearby can outweigh that state.", "The rest of the states lies in shells that aren't named, such as most elements' outer s, or in no orbital, as between the atoms.", "The remaining notes are on the crystal's structure and ground state.", "In a crystal of molecules, the gap in r²SCAN+rVV10 was typically 35 to 45% narrower than by G₀W₀ in our tests."], "caution": "Some of these results are doubtful; see the notes after them.", "values": {"filled_shells": {"C 2p": {"electrons_per_atom": 2.8, "centre_eV": -5.33, "lower_mark_eV": -9.9, "upper_mark_eV": -1.5}, "H 1s": {"electrons_per_atom": 0.7, "centre_eV": -6.3, "lower_mark_eV": -10.2, "upper_mark_eV": -3.7}, "N 2p": {"electrons_per_atom": 3.1, "centre_eV": -6.04, "lower_mark_eV": -10.2, "upper_mark_eV": -1.1}, "F 2p": {"electrons_per_atom": 5.3, "centre_eV": -6.7, "lower_mark_eV": -10.0, "upper_mark_eV": -3.8}}, "shares_within_0.3_eV_of_the_valence_band_top_percent": {"C 2p": 85, "N 2p": 10, "F 2p": 2, "H 1s": 1, "the rest": 1}, "shares_within_0.3_eV_of_the_conduction_band_bottom_percent": {"C 2p": 89, "N 2p": 3, "H 1s": 1, "F 2p": 1, "the rest": 6}, "shares_of_the_highest_filled_state_percent": {"C 2p": 86, "N 2p": 10, "F 2p": 2, "H 1s": 1, "the rest": 1}, "shares_of_the_lowest_empty_state_percent": {"C 2p": 88, "N 2p": 4, "H 1s": 1, "F 2p": 1, "the rest": 6}}, "structure": {"cell": {"a": 8.73, "b": 8.654, "c": 10.279, "alpha": 74.95, "beta": 77.17, "gamma": 82.07}, "sites": [["C", "2i", 0.0188, 0.2987, 0.0745], ["C", "2i", 0.035, 0.2483, 0.4899], ["C", "2i", 0.0583, 0.2591, 0.3457], ["C", "2i", 0.0923, 0.7052, 0.6915], ["C", "2i", 0.114, 0.6868, 0.8252], ["C", "2i", 0.1257, 0.7204, 0.4656], ["C", "2i", 0.154, 0.2131, 0.5761], ["C", "2i", 0.1546, 0.3077, 0.6677], ["C", "2i", 0.1701, 0.2697, 0.106], ["C", "2i", 0.182, 0.8546, 0.2184], ["C", "2i", 0.1871, 0.2516, 0.2391], ["C", "2i", 0.2104, 0.7226, 0.3251], ["C", "2i", 0.2597, 0.8597, 0.0843], ["C", "2i", 0.2678, 0.0829, 0.5713], ["C", "2i", 0.2656, 0.2732, 0.7514], ["C", "2i", 0.3161, 0.5943, 0.2939], ["C", "2i", 0.3679, 0.7334, 0.0546], ["C", "2i", 0.369, 0.6591, 0.5722], ["C", "2i", 0.3777, 0.0477, 0.6562], ["C", "2i", 0.3775, 0.1425, 0.7468], ["C", "2i", 0.3948, 0.6004, 0.1595], ["H", "2i", 0.0057, 0.3119, 0.9697], ["H", "2i", 0.0676, 0.4095, 0.672], ["H", "2i", 0.0987, 0.9535, 0.2415], ["H", "2i", 0.2299, 0.6609, 0.8513], ["H", "2i", 0.2363, 0.9625, 0.0027], ["H", "2i", 0.2747, 0.2588, 0.0283], ["H", "2i", 0.2679, 0.0081, 0.5013], ["H", "2i", 0.2656, 0.3508, 0.8189], ["H", "2i", 0.3334, 0.4884, 0.3748], ["H", "2i", 0.4021, 0.7156, 0.6439], ["H", "2i", 0.3998, 0.5299, 0.6016], ["H", "2i", 0.4309, 0.7396, 0.95], ["H", "2i", 0.4344, 0.7082, 0.4697], ["H", "2i", 0.4661, 0.9477, 0.6503], ["H", "2i", 0.4653, 0.1162, 0.8113], ["H", "2i", 0.4766, 0.5001, 0.1368], ["N", "2i", 0.2016, 0.6933, 0.5752], ["F", "2i", 0.3349, 0.2243, 0.2666]], "relaxed_in": "r²SCAN+rVV10", "starting_structure": "a measured one from the Crystallography Open Database"}, "ground_state": {"method": "r²SCAN+rVV10", "program": "our DFT code", "energy_above_hull_meV_per_atom": 197, "magnetic_order": "none"}, "notes_on_the_results": {"notes": ["What a shell has below the lowest energy that is counted, as in the 2s bands of N, O and F, is left out, so its count can be short. That limit may run through a band here, so the marks and centres of H 1s, N 2p and F 2p may depend on it.", "The remaining notes are on the crystal's structure and ground state.", "Its volume ends 5% smaller than in the measured structure from which it began. The calculation leaves out thermal and zero-point expansion."]}, "run_times": {"this_property": ["Our DFT code, r²SCAN+rVV10 single point with density of states (78 atoms, 3×3×3 k-mesh, 294-point k-mesh for the density of states): 7.8 min on 16 vCPUs (Intel Xeon)."]}}